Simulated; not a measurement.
{"formula": "Sc2GaGe2", "space_group": "Immm", "property": "orbital make-up of the electronic states", "method": {"name": "r²SCAN, with Löwdin's projections of the states", "program": "our DFT code", "known_error": "In our tests on 61 crystals, our DFT code and VASP agreed within 0.05 eV on a centre and 1 point on a share nine times in ten, but another choice of orbitals often changes a share by 10 to 60% of itself, and typically moves a centre by 0.1 eV, or by 0.3 for an early metal's d and 0.7 for a metal's p."}, "notes": ["Our DFT code projects the states on free atoms' orbitals, made orthogonal by Löwdin's method, and our own script averages over energy, so counts and shares are approximate.", "A shell's centre is the mean energy of the middle 80% of its filled states, over all its element's atoms, and its marks are the means around their 10% and 90% points. Its count includes its share of the bonds, so a formally empty shell has one too.", "Energies are from the Fermi level, and states are counted down to −17 eV. A shell may have gaps between its marks, so its centre is a mean and needn't be a level. Weight in a distant band can pull a mark far out, and the centre too.", "Densities of states are of both spins, and are converged to about 5%, except beside narrow peaks and in dips. Those at the Fermi level are averaged over about 0.1 eV, so beside a steep edge they take in its tail.", "The rest of the states lies in shells that aren't named, such as most elements' outer s, or in no orbital, as between the atoms. Most metals' empty p shells aren't projected on, so their neighbours' counts and shares take in part of that weight.", "The d shell of Sc is wide enough to take in part of the neighbours' states, so its weight in the filled states and at the Fermi level can be too high."], "values": {"filled_shells": {"Sc 3d": {"electrons_per_atom": 1.9, "centre_eV": -1.7, "lower_mark_eV": -6.3, "upper_mark_eV": -0.2}, "Ga 4s": {"electrons_per_atom": 1.1, "centre_eV": -6.53, "lower_mark_eV": -10.7, "upper_mark_eV": -1.4}, "Ga 4p": {"electrons_per_atom": 2.3, "centre_eV": -3.67, "lower_mark_eV": -9.7, "upper_mark_eV": -0.7}, "Ge 4s": {"electrons_per_atom": 1.3, "centre_eV": -8.78, "lower_mark_eV": -11.1, "upper_mark_eV": -3.4}, "Ge 4p": {"electrons_per_atom": 3.1, "centre_eV": -3.14, "lower_mark_eV": -7.4, "upper_mark_eV": -1.0}}, "states_at_the_fermi_level_per_eV_per_atom": 0.44, "mean_states_per_eV_per_atom_in_ranges_from_the_fermi_level": {"−1.5 to 0 eV": 0.56, "−0.3 to 0 eV": 0.49, "0 to 0.3 eV": 0.39, "0 to 1.5 eV": 0.4}, "shares_at_the_fermi_level_percent": {"Sc 3d": 65, "Ge 4p": 17, "Ga 4p": 9, "Ga 4s": 2, "Ge 4s": 2, "the rest": 5}, "states_at_the_fermi_level_per_eV_per_atom_of_its_element": {"Sc 3d": 0.72, "Ga 4s": 0.052, "Ga 4p": 0.19, "Ge 4s": 0.021, "Ge 4p": 0.19}}, "structure": {"cell": {"a": 3.892, "b": 5.958, "c": 8.01}, "sites": [["Sc", "4i", 0, 0, 0.2835], ["Ga", "2b", 0, 0.5, 0.5], ["Ge", "4g", 0, 0.2911, 0]], "relaxed_in": "r²SCAN", "starting_structure": "a calculated one from the Alexandria database"}, "ground_state": {"method": "r²SCAN", "program": "our DFT code", "energy_above_hull_meV_per_atom": 43, "magnetic_order": "none"}, "notes_on_the_results": {"notes": ["Within 1.5 eV of the Fermi level the density of states, per eV and atom and averaged over about 0.1 eV, is highest (0.68) at the lower end of that range. Within 1.5 eV of the Fermi level it is lowest (0.21) at +0.45 eV."]}, "run_times": {"this_property": ["Our DFT code, r²SCAN single point with density of states (5 atoms, 11×11×11 k-mesh, 20×20×20 k-mesh for the density of states): 16 s on 16 vCPUs (AMD EPYC)."]}}